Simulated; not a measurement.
{"fragment": "Ru(CH3C(CH)CHC(CH2)CH3)(EtCp)", "formula": "RuC14H19", "abbreviations": {"EtCp": "ethylcyclopentadienyl, C7H9"}, "face": "Ru(10-15)", "about": "Part of a network of reactions for the thermal atomic layer deposition of Ru on itself. The slab was cut from the crystal at rev-vdW-DF2's lattice (a = 2.711, c = 4.276 Å), and is 7.2 Å thick, with its lowest 50% of atoms held. It has narrow (0001) terraces, between steps of both close-packed sorts. In rev-vdW-DF2's tests of this slab with Cl, CO and an adatom, a finer k-mesh than the energies' moved an energy of adsorption by up to 0.01 eV (0.6%), a wider cell (where the site was the same) by 0.01 eV (0.6%), and more held layers by 0.13 eV (7.0%), where the percentages are of those energies' mean size.", "method": "Plane-wave PAW DFT. rev-vdW-DF2 made the structures and vibrations, from starts that learned potentials proposed, and r²SCAN+rVV10, optB88-vdW and RPBE are single points on those structures. optB88-vdW is close kin to rev-vdW-DF2, so their agreement shows little, and RPBE has no dispersion, so it binds large fragments too weakly. A star marks what is adsorbed. Each fragment is alone in its cell on a clean face, where a film that grows is crowded and rough. Energies are electronic, with no zero-point energy unless they say so. The slab is Ru100, with its lowest 50 atoms held, in a cell of 1.69 nm² by 25 Å, with a dipole correction. Its k-mesh is 2×2 shifted for structures and 2×2 shifted for energies, which are extrapolated from a Gaussian smearing of 0.2 eV. Each energy had a search for lower electronic states. rev-vdW-DF2's also tested for a magnet, and the other methods have spin only where it found one. Free molecules and solids were relaxed in rev-vdW-DF2 too, in cells and meshes of their own, and each method has one cutoff for them and the slab. Atoms count as bonded within 1.22 times the sum of their covalent radii plus 0.1 Å, and hollows of different stacking aren't told apart. Wavenumbers are with the slab held still, so by the reduced mass the stretch of a bond to one of its atoms is too low, by up to about half where that atom is much the lighter.", "search": "The learned potential PET-MAD relaxed 112 starts, which were made by docking it at random sites. It then tried 96 changes to the lowest. Another learned potential relaxed 144 more starts. DFT relaxed 2 of the proposed structures. Its state came from none of those searches' starts, but from a second search or a saddle's descent.", "known_errors": ["Against 9 binding energies of H, O and small molecules on Ru, Rh and Ir, derived from measurements, the mean absolute error was 0.33 eV (29% of the mean size) in rev-vdW-DF2, 0.49 (43%) in r²SCAN+rVV10, 0.33 (29%) in optB88-vdW and 0.29 (25%) in RPBE. In rev-vdW-DF2, all of them were too strong. RPBE's error is mostly that of NH₃ and two alkanes, which it binds too weakly or not at all. In rev-vdW-DF2, 7 differences between them of over 0.2 eV (0.61 on average) were 25% off, and 100% had the right sign. So rev-vdW-DF2 missed our pass mark (0.2 eV and 25%, with differences under 50% off and 85% right in sign). Trends between faces are barely tested. No measured case had a halogen, a precursor or a large ligand, or was on Mo or a compound.", "In all 26 whole reactions that were checked against tabulated enthalpies (of metal halides, carbonyls and RuO₄), all four methods put the way from the gaseous precursor to the film too far uphill, by a mean 1.6 to 1.9 eV a molecule (47% to 57% of the mean size). Their spread doesn't show this error, and how it's shared among the steps is unknown.", "A random 75 early fragments were searched again, about three times as hard and from another seed. In rev-vdW-DF2 that found a state over 0.1 eV lower (3% of a mean formation energy) in 6 of them, by at most 0.8 eV. The larger ones among them had had about 50 to 65 starts on PET-MAD, where later ones have 112."], "first_starts_that_became_something_else_on_PET-MAD": {"Ru(CH3C(CH)CHC(CH)CH3)(EtCp)* + H*": 3, "Ru(CH3C(C)CHC(CH2)CH3)(EtCp)* + H*": 2, "Ru(CH3C(CH)CC(CH2)CH3)(EtCp)* + H*": 2, "Ru(cyclo[C(CH2CH3)CHCCHCH])(CH3C(CH)CHC(CH2)CH3)* + H*": 1, "others": 6}, "formation_energy_eV": {"reaction": "Ru(solid) + 14 CH4(g) → Ru(CH3C(CH)CHC(CH2)CH3)(EtCp)* + 18.5 H2(g)", "rev-vdW-DF2": 9.14, "r²SCAN+rVV10": 10.28, "optB88-vdW": 9.21, "RPBE": 14.09, "range": "4.95 eV, 46% of their mean size (1.14 eV without RPBE)", "signs": "agree"}, "in_rev-vdW-DF2": {"bonded": "Ru to 5 Ru; C to 1 Ru (×9)", "bonds_to_the_slab_Å": {"Ru1–Ru(s)": [2.54, 2.59, 2.6, 2.67, 2.67], "C9–Ru(s)": [2.29], "C10–Ru(s)": [2.2], "C12–Ru(s)": [2.17], "C14–Ru(s)": [2.25], "C16–Ru(s)": [2.22], "C18–Ru(s)": [2.02], "C25–Ru(s)": [2.3], "C27–Ru(s)": [2.23], "C28–Ru(s)": [2.13]}, "own_bonds_Å": {"C2–C6": 1.53, "C6–C9": 1.51, "C9–C10": 1.43, "Ru1–C12": 2.5, "C10–C12": 1.5, "Ru1–H13": 1.97, "C12–C14": 1.49, "C9–C16": 1.47, "C14–C16": 1.43, "Ru1–C18": 2.27, "Ru1–C20": 2.23, "C18–C20": 1.41, "C20–C21": 1.51, "Ru1–C25": 2.44, "C20–C25": 1.47, "C25–C27": 1.44, "C27–C28": 1.48, "C27–C31": 1.51}, "bader_charge_e": -0.83, "bader_charges_e": {"Ru1": 0.26, "C2": 0.02, "C6": 0.06, "C9": -0.09, "C10": -0.13, "C12": -0.18, "C14": -0.12, "C16": -0.13, "C18": -0.31, "C20": -0.09, "C21": 0.02, "C25": -0.16, "C27": -0.07, "C28": -0.19, "C31": 0.02}, "work_function_eV": {"clean": 4.87, "with_it": 3.99}, "d_band_centre_of_the_bonded_atoms_when_clean_eV": -1.41, "largest_move_of_a_slab_atom_Å": 0.15, "wavenumbers_cm-1": "51 58 61 79 103 109 124 136 142 148 166 184 196 211 223 230 233 242 271 292 307 338 340 356 391 411 416 470 501 545 548 558 571 618 629 716 743 750 754 778 802 806 853 857 874 890 905 926 959 962 971 996 1007 1013 1026 1035 1043 1072 1076 1130 1149 1170 1208 1228 1233 1272 1299 1325 1332 1346 1352 1357 1358 1383 1395 1396 1409 1421 1426 1427 1434 1440 1442 2565 2874 2885 2905 2915 2920 2928 2937 2945 2953 2974 2985 3010 3011 3015 3032 3072 3078 3093", "poses_and_their_eV_above_it_on_the_structures_mesh": [["Ru to 5 Ru; C to 1 Ru (×9)", 0.0], ["Ru to 5 Ru; C to 1 Ru (×9)", 0.1]], "structure_Å": "Ru1 0.00 0.00 0.64; C2 -5.78 -4.04 2.81; H3 -6.02 -4.33 1.77; H4 -6.15 -4.83 3.48; H5 -6.35 -3.13 3.03; C6 -4.28 -3.85 3.00; H7 -3.74 -4.77 2.74; H8 -4.07 -3.66 4.07; C9 -3.69 -2.69 2.22; C10 -2.30 -2.55 1.88; H11 -1.51 -3.21 2.23; C12 -2.04 -1.11 1.55; H13 -1.13 -0.70 2.09; C14 -3.31 -0.40 1.85; H15 -3.35 0.66 2.12; C16 -4.30 -1.37 2.20; H17 -5.25 -1.14 2.68; C18 1.93 -0.26 1.81; H19 2.19 -1.22 2.29; C20 1.02 0.53 2.55; C21 0.50 0.08 3.90; H22 1.10 0.55 4.69; H23 -0.54 0.41 4.06; H24 0.55 -1.01 4.02; C25 0.58 1.86 2.10; H26 -0.49 2.05 2.31; C27 1.34 3.08 2.00; C28 0.56 4.33 1.95; H29 -0.44 4.26 2.42; H30 1.11 5.21 2.32; C31 2.77 3.15 2.49; H32 2.76 3.37 3.58; H33 3.32 2.22 2.33; H34 3.32 3.96 1.99; Ru(s) -0.74 1.27 -1.51; Ru(s) 0.62 -1.21 -1.51; Ru(s) -2.02 -1.04 -0.62; Ru(s) 1.20 2.27 -0.08; Ru(s) 2.57 -0.08 -0.09; Ru(s) -3.26 -3.30 0.05; Ru(s) -4.60 -0.85 0.06; Ru(s) 0.08 4.68 -0.09"}, "notes_on_the_results": {"doubts": ["It has a ring that lies on the slab, and holds its Ru by only one carbon, so it's well on the way to splitting."]}, "run_times": ["a search for a fragment's poses with the learned potential PET-MAD (134 atoms): 1,733 s on 16 vCPUs (AMD EPYC).", "relaxations with a learned potential, and not DFT (134 atoms): 68 s on one shared H100.", "rev-vdW-DF2 relaxation of a slab, 3 runs (100 to 134 atoms): 60 to 797 s each on 16 vCPUs (AMD EPYC, Intel Xeon).", "rev-vdW-DF2 single point on a slab, with a search for lower electronic states, 3 runs (100 to 134 atoms): 44 to 785 s each on 16 vCPUs (AMD EPYC, Intel Xeon).", "r²SCAN+rVV10 single point on a slab, with a search for lower electronic states, 2 runs (100 to 134 atoms): 226 to 472 s each on 16 vCPUs (AMD EPYC, Intel Xeon).", "optB88-vdW single point on a slab, with a search for lower electronic states, 2 runs (100 to 134 atoms): 54 to 129 s each on 16 vCPUs (AMD EPYC).", "RPBE single point on a slab, with a search for lower electronic states, 2 runs (100 to 134 atoms): 59 to 73 s each on 16 vCPUs (AMD EPYC, Intel Xeon).", "rev-vdW-DF2 force constants of an adsorbate by finite differences in the DFT code, 6 runs (134 atoms): 1,587 to 3,833 s each on 16 vCPUs (AMD EPYC, Intel Xeon)."]}